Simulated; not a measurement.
{"formula": "Na3Fe3(PO4)4", "space_group": "C2/c", "property": "band gap", "method": {"name": "HSE06, without phonons or spin–orbit coupling", "program": "dft", "known_error": "In our tests on 44 magnetic insulators of 3d metals, HSE06 missed the measured gap, mostly an edge of absorption, by 0.7 eV on average, and was usually too wide."}, "notes": ["Whether the gap is direct is judged in the zone of the magnetic cell, which is twice as large as the crystal's primitive cell and folds its bands.", "Excitations within a partly filled d shell can absorb light far below this gap.", "The remaining notes are on the crystal's structure and ground state.", "A non-collinear magnetic order, of which none was calculated, may be lower.", "r²SCAN+U can choose the wrong magnetic order, or give one to a crystal that really has none."], "values": {"band_gap_eV": 3.76, "gap_type": "direct", "least_direct_gap_eV": 3.76, "sizes_of_the_largest_moments_within_atomic_spheres_μB": {"Fe": 4.06, "O": 0.11}}, "structure": {"cell": {"a": 19.561, "b": 6.408, "c": 10.613, "beta": 91.73}, "sites": [["Na", "4e", 0, 0.6276, 0.25], ["Na", "8f", 0.0829, 0.1375, 0.471], ["Fe", "4c", 0.25, 0.25, 0], ["Fe", "8f", 0.156, 0.4754, 0.2479], ["P", "8f", 0.0867, 0.3399, 0.9905], ["P", "8f", 0.2019, 0.0214, 0.7425], ["O", "8f", 0.0249, 0.2088, 0.9581], ["O", "8f", 0.0832, 0.4549, 0.1187], ["O", "8f", 0.0948, 0.4881, 0.3878], ["O", "8f", 0.1513, 0.2008, 0.9934], ["O", "8f", 0.1577, 0.2116, 0.7136], ["O", "8f", 0.1574, 0.1644, 0.2744], ["O", "8f", 0.2436, 0.4433, 0.1467], ["O", "8f", 0.2463, 0.4805, 0.8647]], "relaxed_in": "r²SCAN+U (U = 2.5 eV on Fe)", "starting_structure": "a measured one from the Crystallography Open Database"}, "ground_state": {"method": "r²SCAN+U", "program": "dft", "energy_above_hull_meV_per_atom": 0, "band_gap_eV": 2.67, "magnetic_order": "antiferromagnetic"}, "run_times": {"this_property": ["HSE06 single point with band energies (104 atoms, 4 k-points, bands at 3 k-points, spin-polarised): 2.9 min on 32 vCPUs (AMD EPYC)."]}}